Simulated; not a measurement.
{"formula": "MgGe(SO4)3", "space_group": "R3c", "property": "orbital make-up of the electronic states", "method": {"name": "r²SCAN, with Löwdin's projections of the states", "program": "our DFT code", "known_error": "In our tests on 61 crystals, our DFT code and VASP agreed within 0.05 eV on a centre and 1 point on a share nine times in ten, but another choice of orbitals often changes a share by 10 to 60% of itself, and typically moves a centre by 0.1 eV, or by 0.3 for an early metal's d and 0.7 for a metal's p."}, "notes": ["Our DFT code projects the states on free atoms' orbitals, made orthogonal by Löwdin's method, and our own script averages over energy, so counts and shares are approximate.", "A shell's centre is the mean energy of the middle 80% of its filled states, over all its element's atoms, and its marks are the means around their 10% and 90% points. Its count includes its share of the bonds, so a formally empty shell has one too.", "Energies are from the valence-band top, and states are counted down to −12 eV, or −17 for Ge 4s. A shell may have gaps between its marks, so its centre is a mean and needn't be a level. Weight in a distant band can pull a mark far out, and the centre too.", "The shares of the highest filled and the lowest empty state are means over any states that are degenerate with them. Those within 0.3 eV can differ, since a flatter band nearby can outweigh that state.", "The rest of the states lies in shells that aren't named, such as most elements' outer s, or in no orbital, as between the atoms. Most metals' empty p shells aren't projected on, so their neighbours' counts and shares take in part of that weight.", "The remaining notes are on the crystal's structure and ground state.", "The gap in r²SCAN is typically 20 to 30% too narrow, by our tests."], "caution": "Some of these results are doubtful; see the notes after them.", "structure": {"cell": {"a": 8.139, "c": 22.682}, "sites": [["Mg", "6a", 0, 0, 0.0018], ["Ge", "6a", 0, 0, 0.2024], ["S", "18b", 0.0625, 0.3688, 0.2724], ["O", "18b", 0.0537, 0.2137, 0.5592], ["O", "18b", 0.0902, 0.207, 0.2543], ["O", "18b", 0.1009, 0.463, 0.6242], ["O", "18b", 0.1988, 0.4431, 0.3247]], "relaxed_in": "r²SCAN", "starting_structure": "a calculated one from the Materials Project"}, "values": {"filled_shells": {"Ge 4s": {"electrons_per_atom": 0.6, "centre_eV": -10.61, "lower_mark_eV": -12.3, "upper_mark_eV": -4.5}, "Ge 4p": {"electrons_per_atom": 1.1, "centre_eV": -7.74, "lower_mark_eV": -10.3, "upper_mark_eV": -3.4}, "S 3p": {"electrons_per_atom": 1.2, "centre_eV": -6.32, "lower_mark_eV": -8.4, "upper_mark_eV": -3.1}, "O 2p": {"electrons_per_atom": 4.9, "centre_eV": -3.03, "lower_mark_eV": -7.5, "upper_mark_eV": -0.4}}, "shares_within_0.3_eV_of_the_valence_band_top_percent": {"O 2p": 99, "the rest": 1}, "shares_within_0.3_eV_of_the_conduction_band_bottom_percent": {"Ge 4s": 43, "O 2p": 14, "S 3p": 9, "the rest": 33}, "shares_of_the_highest_filled_state_percent": {"O 2p": 99, "the rest": 1}, "shares_of_the_lowest_empty_state_percent": {"Ge 4s": 44, "O 2p": 12, "S 3p": 9, "the rest": 35}}, "ground_state": {"method": "r²SCAN", "program": "our DFT code", "energy_above_hull_meV_per_atom": 3, "magnetic_order": "none"}, "notes_on_the_results": {"notes": ["What a shell has below the lowest energy that is counted, as in the 2s bands of N, O and F, is left out, so its count can be short. That limit may run through a band here, so the marks and centres of Ge 4p may depend on it.", "The remaining notes are on the crystal's structure and ground state.", "The crystal's relaxation moved far from the starting structure."]}, "run_times": {"this_property": ["Our DFT code, r²SCAN single point with density of states (34 atoms, 4×4×4 k-mesh, 9×9×9 k-mesh for the density of states): 89 s on 16 vCPUs (AMD EPYC)."]}}